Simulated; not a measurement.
{"property": "adsorption energy", "adsorbate": "SiH(NMe2)3", "adsorbate_name": "tris(dimethylamino)silane", "adsorbate_formula": "C6H19N3Si", "surface": "bare θ-TaN(0001), ending in Ta", "series": ["Adsorption of the dimethylaminosilanes on bare θ-TaN(0001), ending in Ta, changing the number of amino groups"], "definition": "The energy of the slab with one adsorbate, less those of the relaxed clean slab and the free adsorbate, so that a negative one means binding. It has no zero-point, thermal or spin–orbit term.", "method": "Plane-wave PAW DFT, with a dipole correction and Gaussian smearing of 0.2 eV, extrapolated to none. r²SCAN+rVV10 relaxed the slabs at a cutoff of 570 eV with a shifted 2×2 mesh, and their energies are single points with a shifted 3×3 mesh. rev-vdW-DF2 and vdW-DF2 each relaxed the lowest structure and its references again, with no search of its own (so a looser form may be lower in it) and with the slab scaled to its own lattice, at 510 eV (570 for vdW-DF2). The free adsorbate is in a box, at Γ with 0.01 eV of smearing, relaxed from a conformer that the learned potential OrbMol chose. The DFT code's cutoffs are the middle of a smooth edge, and its single points have its search for lower electronic states. The slab's runs have no spin.", "slab": "The slab was cut from the bulk crystal, with 7 atomic layers, and Ta outermost on both sides. The lowest 3 are held at the bulk's places. Its cell has 48 Ta and 36 N, and one adsorbate on one side, which is 1.12 per nm².", "search": "The learned potential PET-MAD with D3 and another learned potential proposed poses from 240 starts and 48 further moves. DFT took a few steps in 17 trials, and went on to relax 5. The search was for the whole molecule, and didn't look for its reactions, whose products may lie much lower. Starts were put in contact, so a barrier may lie between the gas and a structure here.", "known_errors": "Against 5 measured energies of small molecules on RuO₂, IrO₂ and TiN, r²SCAN+rVV10 failed our check. It missed them by 0.47 eV on average (41% of their mean), mostly binding too strongly. The other methods' errors in the energies were 31% in rev-vdW-DF2, 17% in vdW-DF2 and 36% in RPBE. None of those adsorbates had Si. Against the RPA on its own structures, on Cu, Ru, Mo and TiN, r²SCAN+rVV10 bound molecules more strongly by 0.42 eV on average (44%, in 38 cases), and atoms and radicals by 0.45 eV (12%, in 17). rev-vdW-DF2 did so by 21% and 13%. In 70 random cases, two searches that were at least as thorough as this one differed by over 0.05 eV in five (by up to 1.2 eV, or about 50%), and in a sixth only one of them found a minimum with the molecule whole. So a lower structure is missed in a few per cent or more. In 25 cases, 1.3 to 2 times the area moved the energy by 0.02 eV on average (1%), and 0.19 at most. On ten metallic faces two more held layers moved CO's and O's energies by 0.06 eV on average (2%), and by 0.13 at most.", "notes": ["θ-TaN has the structure of WC, and isn't the usual hexagonal phase, ε. Barrier films are mostly cubic or amorphous.", "The energies here count from a higher, metastable form."], "adsorption_energy_eV": {"r²SCAN+rVV10": -2.47, "rev-vdW-DF2": -2.1, "vdW-DF2": -0.83}, "agreement": "The 3 functionals agree on the sign. They span 1.64 eV, or 66% of r²SCAN+rVV10's value.", "lower_product_from_another_start": {"about": "So in r²SCAN+rVV10 the whole adsorbate is at best metastable. The barrier to this wasn't calculated and may be high, and other products may lie lower.", "binding": "It is split into C6H17N3Si (bonded to the surface's Ta) and 2 × H (bonded to the surface's Ta). Within the adsorbate 1 Si–H and 1 C–H bonds opened.", "energy_from_the_same_zero_eV": {"r²SCAN+rVV10": -6.88, "rev-vdW-DF2": -6.11, "vdW-DF2": -4.1}}, "log10_of_the_desorption_rate_per_s": {"about": "Only an estimate, which takes the binding energy for the barrier. Its prefactor of 1e16 per second is assumed, and could be off by two or three powers of ten. Each 0.1 eV of error in the energy is about another, and r²SCAN+rVV10 mostly binds too strongly, so the true rate is probably higher, and may lie outside the range. A reaction may come first.", "150 °C": {"r²SCAN+rVV10": -13, "range_over_the_functionals": [-13, 6]}, "300 °C": {"r²SCAN+rVV10": -6, "range_over_the_functionals": [-6, 9]}}, "in_r²SCAN+rVV10": {"geometry": {"about": "A bond here is a distance within 0.4 Å of the sum of two covalent radii, or 0.3 Å with H.", "binding": "3 of its N are each bonded to 1 Ta of the surface.", "bonds_to_the_surface": {"adsorbate N (which had bonds to 2 C and 1 Si) to surface Ta (which had 3 N among its neighbours)": {"ang": [2.29, 2.29, 2.29], "bond_index_ICOBI": [0.45, 0.45, 0.45]}}, "height_of_its_lowest_N_over_the_outermost_Ta_ang": 2.36, "its_most_changed_bonds_free_and_adsorbed_ang": {"Si–N": [[1.713, 1.879], [1.718, 1.877], [1.716, 1.874]], "Si–H": [[1.49, 1.545]], "C–N": [[1.447, 1.481], [1.446, 1.48], [1.448, 1.481], [1.446, 1.471]]}, "largest_move_in_the_slab_but_for_H_ang": {"Ta": 0.11}, "shortest_distance_to_its_periodic_images_ang": 3.64}, "parts_of_the_energy_eV": {"straining_the_slab": 0.32, "straining_the_adsorbate": 3.32, "between_its_periodic_images_without_the_slab": -0.04, "joining_the_two_in_those_shapes": -6.07}, "rVV10's_term_within_the_whole_eV": -1.17, "bader_charges_e": {"net_on_the_adsorbate's_atoms": -0.94, "at_its_closest_bonds_before_and_after": {"adsorbate N (which had bonds to 2 C and 1 Si)": [-1.54, -1.46], "surface Ta (which had 3 N among its neighbours)": [0.79, 1.05]}}, "dipole_of_the_free_adsorbate_debye": 0.69, "work_function_clean_and_covered_eV": [5.23, 3.37], "d_band_centre_of_the_clean_site_from_the_fermi_level_eV": {"Ta": 1.42}, "structure": {"about": "In Å, from the slab's nearest atom, with z along the outward normal.", "cell_ang": [[10.15, 0.0, 0.0], [-5.075, 8.79, 0.0], [0.0, 0.0, 30.0]], "adsorbate": ["Si 1.73 -0.03 2.31", "H 1.72 -0.04 3.86", "C -0.97 -0.68 3.07", "N -0.13 0.24 2.27", "C -0.47 1.57 2.79", "H -0.61 -0.71 4.11", "H -0.98 -1.68 2.65", "H -2.00 -0.31 3.05", "H 0.05 2.37 2.24", "H -0.19 1.67 3.85", "H -1.55 1.75 2.68", "C 1.45 -2.74 2.78", "N 2.43 -1.77 2.27", "C 3.64 -2.04 3.09", "H 1.22 -2.55 3.84", "H 1.84 -3.76 2.67", "H 0.50 -2.68 2.23", "H 3.83 -3.11 3.06", "H 3.48 -1.72 4.12", "H 4.52 -1.56 2.67", "C 2.52 2.62 3.08", "N 2.89 1.43 2.27", "C 4.22 1.06 2.77", "H 3.35 3.32 3.05", "H 2.33 2.32 4.12", "H 1.66 3.13 2.67", "H 4.91 1.91 2.66", "H 4.18 0.77 3.83", "H 4.65 0.22 2.22"], "nearest_atoms_of_the_slab": ["Ta 0.00 0.00 0.00", "Ta 2.62 1.46 0.00", "Ta 2.58 -1.54 0.00", "Ta 5.15 -0.04 -0.10", "Ta 0.01 -2.98 -0.11", "Ta 0.03 2.94 -0.11", "Ta 5.14 2.93 -0.13", "Ta 2.58 -4.46 -0.13", "Ta -2.53 1.45 -0.13", "Ta -2.53 -1.48 -0.11", "Ta 5.12 -2.99 -0.11", "Ta 2.60 4.39 -0.11"]}}, "as_the_other_functionals_relaxed_it": {"rev-vdW-DF2": {"lattice_longer_by_percent": 0.3, "bond_from_its_N_to_Ta_ang": 2.29}, "vdW-DF2": {"lattice_longer_by_percent": 2.7, "bond_from_its_N_to_Ta_ang": 2.38}}, "orbital_levels_from_the_vacuum_eV": {"about": "An empty level within 1.2 eV of the vacuum is left out.", "r²SCAN+rVV10": {"free_adsorbate": {"highest_filled": -4.91}}}, "runs_below": "They are those on the slab with its adsorbate, and any that ran out of memory. The references' had like inputs, and are left out with their warnings. The first steps were stopped after six on purpose, which the DFT code can call a failure.", "run_times": ["relaxations with a learned potential, and not DFT (113 atoms): 33 s on one shared H100.", "search for poses with the learned potential PET-MAD-S 1.6.0 and D3 (113 atoms): 1,246 s on 16 vCPUs (Intel Xeon).", "r²SCAN+rVV10 first steps from several poses in the DFT code, 5 runs (113 atoms): 868 to 1,638 s each on 8 vCPUs (AMD EPYC, Intel Xeon).", "r²SCAN+rVV10 relaxation, 5 runs (113 atoms): 132 to 1,032 s each on 8 vCPUs (AMD EPYC, Intel Xeon).", "run in the DFT code that needed more memory, 2 runs: 762 to 1,055 s each on 8 vCPUs (AMD EPYC, Intel Xeon).", "r²SCAN+rVV10 single point (113 atoms): 763 s on 16 vCPUs (Intel Xeon).", "r²SCAN+rVV10 single point (113 atoms): 969 s on 8 vCPUs (AMD EPYC).", "rev-vdW-DF2 relaxation, 2 runs (113 atoms): 253 to 499 s each on 8 vCPUs (Intel Xeon).", "rev-vdW-DF2 single point, 2 runs (113 atoms): 322 to 725 s each on 8 vCPUs (Intel Xeon).", "vdW-DF2 relaxation, 2 runs (113 atoms): 838 to 913 s each on 8 vCPUs (AMD EPYC, Intel Xeon).", "vdW-DF2 single point, 2 runs (113 atoms): 308 to 440 s each on 8 vCPUs (Intel Xeon)."]}